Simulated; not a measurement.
{"kind": "a ferroelectric domain wall's energy and its barrier to moving", "material": "HfO₂", "phase": "the polar orthorhombic phase (Pca2₁), with its long axis a, its polar and spacer layers of oxygen stacked along b, and its polar axis c. Its non-polar parent is taken as the cubic fluorite", "condition": "a bulk crystal strained across its polar axis, by −1.5% along a and 0% along b, with c relaxed, as in a film", "wall": "180° wall on (100), with the tetragonal pattern kept and the polar layers in register", "domains": "B is A under the operation (−a,b,−c) about a cation's site of the cubic fluorite. The tetragonal pattern is the oxygen columns' alternating shift along a.", "route": "As the wall moves, each oxygen stays within its own tetrahedron of cations.", "method": "Plane-wave PAW DFT at 0 K, with no applied field and no zero-point energy, in our DFT code, whose builds are named with the runs below. The main method is r²SCAN+rVV10, on whose forces the structures were relaxed. The periodic cell has 120 sites and two walls, and is 52 Å long. Its first two vectors are the single domain's, and its third was free, under that domain's own stress, so that the energies are enthalpies. The two domains were joined at a plane and relaxed, from 1 start. The learned potential PET-MAD then relaxed 15 shaken or shifted copies of one wall, and found no other low form that passed our tests. The step is a climbing elastic band of 9 images, on which one wall moves by 2.58 Å to its next like place, everywhere at once. PET-MAD relaxed 6 starting paths, and DFT 1 of them, with steps that the potential proposed. For those starts and steps, a rough term for long-range electric fields was added to the potential. All that was done again in r²SCAN and PBEsol, each from its own relaxed crystal. The values in LDA and HSE06 are single points on the main method's structures, stretched to each one's own lattice, which tend to agree better than separate relaxations would. Our DFT code's energies are on a 4×4×1 k-mesh through Γ, where the relaxations had it shifted, at a cutoff of 540 eV (510 in HSE06). Its search for lower electronic states was on for each of those points, which were closed shells, without spin. A real wall moves far more easily, by small nuclei and with the help of heat.", "numerical_checks": "In a few early wurtzites and PbTiO₃, VASP's wall energies and barriers on the same structures lay within 3% of these. In 19 walls a search three times as wide changed no energy by over 0.1%, and lowered no barrier by over 3.4 mJ/m² (7%). In short cells of 17 wurtzites and PbTiO₃ the RPA's wall energies lay 3 to 14% over r²SCAN's, and its barriers within 9%. In AgI, CuI and CuBr its energies were 25 to 290% higher, and its barriers up to 41%. In nine fluorites its energies lay within 3%, but for the Pbca wall's, which were about 10 mJ/m² (35 to 71%) lower, and its barriers were up to 54% higher. In longer cells GaN's values moved by under 1%, and the energy and barrier of PbTiO₃'s 90° wall by 1.5 and 11%.", "series": ["The 180° wall on (100), with the tetragonal pattern kept and the polar layers in register, moving so that each oxygen stays within its own tetrahedron of cations, in bulk HfO₂ that is strained across its polar axis, changing the strain along a"], "lab_check": "No measured wall energy, barrier or binding energy was found for HfO₂ or ZrO₂, so these values are unchecked. Of the first twelve 180° walls calculated in Hf₀.₅Zr₀.₅O₂, the main method's lowest is the one that is locally Pbca, which is the one that has been imaged (PMC8814215). That is a weak test, since earlier calculations agree. A preprint's line scans find more La at two of HfO₂'s walls than in the domains (arXiv:2603.15041), and our mark, set beforehand, was that La paired with a vacancy binds by over 0.05 eV at more than half of the walls. It does so at four of the six that were calculated, one of them by only 0.07 eV, and the other two give no binding, since the vacancy hops. That too is weak, as it tests only a sign, and our rule for telling a hop was settled after those runs.", "wall_energy_mJ_per_m2": {"r²SCAN+rVV10": 273.5, "r²SCAN": 248.8, "PBEsol": 236.0, "LDA": 256.4, "HSE06": 220.3}, "barrier_to_one_step_mJ_per_m2": {"r²SCAN+rVV10": 98.3, "r²SCAN": 102.7, "PBEsol": 103.1, "LDA": 101.4, "HSE06": 105.1}, "agreement": "The methods agree on the sign of the wall's energy, and span 19% of the largest value. The methods agree on the sign of the barrier, and span 6% of the largest value.", "frame": "The wall lies in the xy plane, with the domain A above it and B below, and a step moves it upwards, so that B grows. From the non-polar parent, A's cations are shifted against its anions towards +x, and B's towards −x, and at a 90° wall both towards +z as well. A row is a line of atoms along x.", "in_r²SCAN+rVV10": {"single_domain": {"lattice_Å": {"a": 5.153, "b": 5.018, "c": 5.067}, "tensile_stress_GPa": {"a": -5.9, "b": -1.9, "c": 0.0}, "change_of_polarisation_as_the_wall_passes_by_Berry_phases_µC_per_cm2": 112.6}, "expansion_across_the_wall_pm": 2, "offset_of_A's_cation_lattice_from_B's_along_x_and_y_pm": [33, 33], "rows_across_the_wall": {"columns": "element, height above the wall (Å), shift along x (Å) from the middle of its four cations in the cubic parent", "rows": ["O -7.7 0.568", "O -7.7 0.008", "O -5.1 0.554", "O -5.1 0.010", "O -2.6 0.472", "O -2.6 0.009", "O 0.0 0.000", "O 0.0 0.000", "O 2.6 -0.472", "O 2.6 -0.009", "O 5.2 -0.554", "O 5.2 -0.010", "O 7.7 -0.568", "O 7.7 -0.009"]}, "bonds_and_charges": {"about": "An ion's neighbours are the counter-ions within 1.27 times the mean of its three shortest bonds.", "in_a_domain": {"O": {"least_and_most_Bader_charge": [-1.37, -1.36]}, "Hf": {"ions_by_number_of_neighbours": {"7": 4}, "shortest_mean_longest_bond_Å": [2.026, 2.136, 2.218], "least_and_most_Bader_charge": [2.73, 2.73]}}, "within_2.9_Å_of_the_wall": {"O": {"least_and_most_Bader_charge": [-1.38, -1.35]}, "Hf": {"ions_by_number_of_neighbours": {"7": 4}, "shortest_mean_longest_bond_Å": [2.02, 2.13, 2.256], "least_and_most_Bader_charge": [2.73, 2.73]}}, "the_same_at_the_top_of_the_step": {"Hf": {"ions_by_number_of_neighbours": {"6": 1, "7": 4, "8": 1}, "shortest_mean_longest_bond_Å": [2.013, 2.14, 2.293], "least_and_most_Bader_charge": [2.72, 2.75]}, "O": {"least_and_most_Bader_charge": [-1.37, -1.35]}}}, "step": {"wall's_area_in_the_cell_Å2": 25.4, "images'_energies_meV": [0, 10, 31, 80, 137, 156, 138, 82, 32, 11, 0], "share_of_the_step's_dipole_by_formal_charges": [0.0, 0.0, 0.04, 0.14, 0.31, 0.51, 0.69, 0.85, 0.95, 0.99, 1.0], "furthest_move": "O, by 0.76 Å", "order": "The cell's 2 moving rows go one after another."}}, "in_r²SCAN": {"lattice_Å": {"a": 5.168, "b": 5.03, "c": 5.081}, "tensile_stress_GPa": {"a": -5.7, "b": -1.8, "c": 0.0}, "change_of_polarisation_as_the_wall_passes_by_Berry_phases_µC_per_cm2": 109.4}, "in_PBEsol": {"lattice_Å": {"a": 5.15, "b": 5.018, "c": 5.066}, "tensile_stress_GPa": {"a": -5.6, "b": -1.8, "c": 0.0}, "change_of_polarisation_as_the_wall_passes_by_Berry_phases_µC_per_cm2": 113.1}, "band_edges": {"about": "On the k-mesh, with the potentials lined up in the middles of the domains.", "r²SCAN+rVV10": {"gap_of_a_single_domain_eV": 4.977, "gap_of_the_cell_with_walls_eV": 4.76, "shifts_of_its_valence_and_conduction_edges_eV": [0.07, -0.14]}, "HSE06": {"gap_of_a_single_domain_eV": 6.11, "gap_of_the_cell_with_walls_eV": 5.923, "shifts_of_its_valence_and_conduction_edges_eV": [0.07, -0.11]}}, "structure_in_r²SCAN+rVV10": {"about": "The atoms within 5.5 Å of the plane where the domains were joined, in Å.", "cell": [[5.067, 0.0, 0.0], [0.0, 5.018, 0.0], [0.0, 0.0, 51.558]], "atoms": ["O 1.102 3.803 -5.233", "O 3.638 3.797 -5.069", "O 1.641 1.442 -4.578", "Hf -0.171 2.418 -4.028", "Hf 2.351 -0.241 -3.703", "O 1.100 3.407 -2.667", "O 3.638 3.389 -2.472", "O 1.529 0.809 -2.060", "O 4.136 0.755 -3.150", "Hf -0.149 -0.264 -1.448", "Hf 2.342 2.430 -1.124", "O 1.259 3.893 -0.098", "O 3.807 3.633 0.099", "O 1.308 1.432 0.480", "O 3.758 1.076 -0.479", "Hf 0.147 2.772 1.448", "Hf 2.724 0.078 1.124", "O 1.427 4.137 2.473", "O 3.965 4.119 2.667", "O 0.930 1.753 3.150", "O 3.537 1.699 2.061", "Hf 0.169 0.090 4.028", "Hf 2.713 2.749 3.704", "O 1.427 3.728 5.069", "O 3.962 3.723 5.234", "O 3.424 1.066 4.579"]}, "run_times": ["r²SCAN+rVV10 relaxation of the unit cell in our DFT code, with starts or steps proposed by the learned potential PET-MAD, and its Berry phases, 2 runs (12 atoms): 73 to 178 s each on 8 vCPUs (AMD EPYC, Intel Xeon).", "r²SCAN+rVV10 relaxations and elastic bands of a clean wall in our DFT code, with starts or steps proposed by the learned potential PET-MAD and a rough term for long-range fields (120 atoms): 2,839 s on 16 vCPUs (AMD EPYC).", "r²SCAN+rVV10 single points in our DFT code, with a search for lower electronic states (120 atoms): 2,714 s on 16 vCPUs (Intel Xeon).", "LDA relaxation of the unit cell in our DFT code, with starts or steps proposed by the learned potential PET-MAD, and its Berry phases, 2 runs (12 atoms): 55 to 106 s each on 8 vCPUs (AMD EPYC, Intel Xeon).", "LDA single points in our DFT code, with a search for lower electronic states (120 atoms): 271 s on 16 vCPUs (Intel Xeon).", "HSE06 relaxation of the unit cell in our DFT code, with starts or steps proposed by the learned potential PET-MAD, 2 runs (12 atoms): 63 to 90 s each on 8 vCPUs (AMD EPYC).", "HSE06 single points in our DFT code, with a search for lower electronic states (120 atoms): 4,964 s on 32 vCPUs (Intel Xeon).", "r²SCAN relaxation of the unit cell in our DFT code, with starts or steps proposed by the learned potential PET-MAD, and its Berry phases, 2 runs (12 atoms): 61 to 764 s each on 8 vCPUs (AMD EPYC, Intel Xeon).", "r²SCAN relaxations and elastic bands of a clean wall in our DFT code, with starts or steps proposed by the learned potential PET-MAD and a rough term for long-range fields (120 atoms): 5,465 s on 16 vCPUs (Intel Xeon).", "r²SCAN single points in our DFT code, with a search for lower electronic states (120 atoms): 1,260 s on 16 vCPUs (AMD EPYC).", "PBEsol relaxation of the unit cell in our DFT code, with starts or steps proposed by the learned potential PET-MAD, and its Berry phases, 2 runs (12 atoms): 63 to 237 s each on 8 vCPUs (AMD EPYC, Intel Xeon).", "PBEsol relaxations and elastic bands of a clean wall in our DFT code, with starts or steps proposed by the learned potential PET-MAD and a rough term for long-range fields (120 atoms): 4,159 s on 16 vCPUs (Intel Xeon).", "PBEsol single points in our DFT code, with a search for lower electronic states (120 atoms): 252 s on 16 vCPUs (Intel Xeon)."]}